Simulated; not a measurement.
{"formula": "W2SeS3", "space_group": "Pm", "property": "point defect", "of": {"defect": "N on Se's site"}, "method": {"name": "r²SCAN+rVV10 supercell at one k-point, searched from several starting structures in PBEsol, corrected for its size, and set against HSE06's band edges", "program": "VASP 6.6.1, with our DFT code for the band edges and the permittivity, and pydefect 0.10.1 for the correction", "known_error": "Twenty-four acceptors' levels were 0.26 eV from measured ones on average, and mostly too deep; formation energies were 0.5 eV off for Schottky and Frenkel pairs, nearly all in halides, and a like calculation of neutral oxygen vacancies was 0.8 eV off."}, "notes": ["Charges from +1 to −1 were calculated, in a supercell of 48 atoms whose images lie 9.7 Å apart. There, at one mean-value k-point, away from Γ, VASP relaxed six defect structures with PBEsol, and then, with r²SCAN+rVV10, the best at each charge that the defect held. A relaxation stops, often at its first step in the second functional, once it is predicted to gain under 4 meV more in the first or 8 meV in the second, and that gain is counted. One that runs out of steps may have up to 50 meV left. The size correction (after Kumagai and Oba) uses a static permittivity of 5.7 to 13.7 by axis.", "Only the nearest neighbours are listed, so longer bonds may be left out.", "The remaining notes are on the crystal's structure and ground state.", "The gap in r²SCAN+rVV10 is typically 20 to 30% too narrow, by our tests.", "With spin–orbit coupling a gap in r²SCAN+rVV10 is usually too narrow, so it needn't be nearer the real one than the gap without."], "caution": "Some of these results are doubtful; see the notes after them.", "structure": {"cell": {"a": 5.544, "b": 3.204, "c": 7.343, "beta": 120.31}, "sites": [["W", "1a", 0, 0, 0], ["W", "1b", 0.4943, 0.5, 0.9994], ["Se", "1a", 0.8442, 0, 0.2696], ["S", "1a", 0.5032, 0, 0.758], ["S", "1b", -0.0016, 0.5, 0.7539], ["S", "1b", 0.3274, 0.5, 0.2443]], "relaxed_in": "r²SCAN+rVV10", "starting_structure": "a calculated one from the Open Quantum Materials Database"}, "values": {"host_band_gap_eV": 1.54, "stable_charges": [0, -1], "transition_levels": [{"charges": "0/-1", "above_valence_band_eV": 0.09, "below_conduction_band_eV": 1.44, "kind": "shallow acceptor"}], "formation_energy_with_fermi_level_at_valence_band_top_eV": {"0": 1.43, "-1": 1.52}, "formation_energy_with_fermi_level_in_mid_gap_eV": 0.75, "growth_for_these_energies": {"favours_the_defect": "most", "chemical_potentials_from_elements_at_0_K_eV": {"N": -1.03, "Se": -0.9}, "in_equilibrium_with": ["N₂ gas at 1000 K and 1 bar", "solid WS₂ from the Materials Project", "solid WN from OQMD"]}}, "ground_state": {"method": "r²SCAN+rVV10", "program": "our DFT code", "energy_above_hull_meV_per_atom": 3, "magnetic_order": "none"}, "notes_on_the_results": {"notes": ["Aligned by the mean electrostatic potential, HSE06's valence-band top lies 0.22 eV below r²SCAN+rVV10's, and its conduction-band bottom 0.18 eV above r²SCAN+rVV10's, whose gap is 1.13 eV with the supercell's settings. These values leave out spin–orbit coupling, which narrows the ground state's gap by 0.13 eV. Unless it is said below, a deep level stays put while those edges move, so its depth changes by that edge's shift.", "The level (0/−1) is shallow: no deeper state of its hole was found by a search that began in PBEsol, and a hydrogen-like model with a calculated band mass of 0.72 free-electron masses binds it by roughly 0.094 eV.", "At a charge of −1, it has 3 W at 2.03 Å, where Se had 3 W at 2.53 Å, and lies 0.7 Å off the site.", "These energies put the crystal 3 meV per atom above its competing phases of other formulas, which is within the functional's error, so it is taken as level with them, which narrows the chemical potentials' range or fixes them.", "With the Fermi level at the valence-band top, the formation energy is 1.78 eV at a charge of +1. By these runs that charge is never stable, and in a larger cell the defect may not keep it.", "N₂ is taken as no richer than at 1000 K and 1 bar, and all else is at 0 K. With the Fermi level less than 0.02 eV below the conduction-band bottom its energy is below zero, so it would form until it had pushed the Fermi level back.", "The remaining notes are on the crystal's structure and ground state.", "The crystal's relaxation moved far from the starting structure."]}, "run_times": {"this_property": ["Our DFT code, r²SCAN single point, 2 runs (6 atoms): 7 s (72 k-points) and 13 s (320 k-points) on 4 vCPUs (AMD EPYC).", "Our DFT code, r²SCAN single point with band energies, 3 runs (6 atoms): from 6 s (180 k-points, bands at 4 k-points) to 18 s (72 k-points, bands at 165 k-points) on 4 vCPUs (AMD EPYC), summing to 33 s.", "Our DFT code, HSE06 single point with band energies (6 atoms, 144 k-points, bands at 3 k-points): 67 s on 16 vCPUs (AMD EPYC).", "Our DFT code, r²SCAN DFPT Γ-point phonons, permittivity and Born charges with their ground state (6 atoms, 140 k-points, further k-points of its own for the field's response): 30 s on 16 vCPUs (AMD EPYC).", "pydefect, finite-size charge corrections, 6 runs: 2 to 3 s each on 4 vCPUs (AMD EPYC), summing to 13 s.", "Its runs, timed or not, include those on the perfect crystal, and any on an element, but not those behind its hull of competing phases."]}}